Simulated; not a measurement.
{"series": "Core levels after a step on bare Ir(111): MCl₄ dissociates at its bond to Cl", "what_changes": "the central atom M", "about": "These values are gathered from the members' own records, and the series may have further members that aren't given here. A pair of members is compared in the methods that have both. The methods disagree on it if two put it in opposite orders, each by more than any stated margin, and it's otherwise too close to tell if one is within that margin. Signs are counted likewise. A percentage is null where the mean size is within the margin. Agreement between methods doesn't show that they're right.", "quantities": [{"quantity": "Cl 2p3/2 binding energy from the Fermi level, in eV", "methods_and_checks": ["Plane-wave PAW DFT in VASP 6.6.1, as the difference of total energies with and without a core hole, corrected on a surface for the hole's periodic images. Each functional takes the same structure, which r²SCAN+rVV10 in our DFT code relaxed, mostly from a learned potential's proposal. Each element's binding energies are tied to one measured line, so the functionals' agreement on their size shows little, and it's their changes between members that test them. The runs have a frozen core, and on our test molecules r²SCAN's 2p shifts of Al, Si, P and S were on average 6 to 7% larger than all-electron PySCF's, by up to 0.6 eV, and some metals' were off by as large a share or more. A small shift whose initial- and final-state parts nearly cancel can be off by a larger one. A member with unlike atoms of an element gives the sort that its note names. Unless the quantity names an element, that atom can be of another element from one member to the next, as the one that binds comes first. Outside metals each face has its own zero, its vacuum level, so a change of binding energy between faces includes that of their potentials, and spectra wouldn't show it as it stands. Members can differ in their site and coverage, and their own records have the known errors."], "members": [{"member": "Hf", "note": "2p3/2 of Cl, bonded to 3 Ir of the surface; its sort is unchecked against measurements", "r²SCAN": 198.74, "RPBE": 198.83, "PBEsol": 198.88}, {"member": "Ti", "note": "2p3/2 of Cl, bonded to 3 Ir of the surface; its sort is unchecked against measurements", "r²SCAN": 198.73, "RPBE": 198.82, "PBEsol": 198.88}], "agreement": {"margin": 0.1, "all methods": {"on_each_member's_sign": {"agree": 2, "disagree": 0}, "on_each_pair's_order": {"agree": 0, "disagree": 0, "too_close_to_tell": 1}}, "RPBE against r²SCAN": {"on_each_member's_sign": {"agree": 2, "disagree": 0}, "on_each_pair's_order": {"agree": 0, "disagree": 0, "too_close_to_tell": 1}, "mean_difference": 0.09, "mean_absolute_difference_as_percent_of_the_mean_size": 0.0, "mean_absolute_difference_in_changes_between_members_as_percent_of_their_mean_size": null}, "PBEsol against r²SCAN": {"on_each_member's_sign": {"agree": 2, "disagree": 0}, "on_each_pair's_order": {"agree": 0, "disagree": 0, "too_close_to_tell": 1}, "mean_difference": 0.145, "mean_absolute_difference_as_percent_of_the_mean_size": 0.1, "mean_absolute_difference_in_changes_between_members_as_percent_of_their_mean_size": null}}}, {"quantity": "shift from the substrate's own line, of a surface atom that the species has changed, in eV", "methods_and_checks": ["Plane-wave PAW DFT in VASP 6.6.1, as the difference of total energies with and without a core hole, corrected on a surface for the hole's periodic images. Each functional takes the same structure, which r²SCAN+rVV10 in our DFT code relaxed, mostly from a learned potential's proposal. Each element's binding energies are tied to one measured line, so the functionals' agreement on their size shows little, and it's their changes between members that test them. The runs have a frozen core, and on our test molecules r²SCAN's 2p shifts of Al, Si, P and S were on average 6 to 7% larger than all-electron PySCF's, by up to 0.6 eV, and some metals' were off by as large a share or more. A small shift whose initial- and final-state parts nearly cancel can be off by a larger one. A member with unlike atoms of an element gives the sort that its note names. Unless the quantity names an element, that atom can be of another element from one member to the next, as the one that binds comes first. Outside metals each face has its own zero, its vacuum level, so a change of binding energy between faces includes that of their potentials, and spectra wouldn't show it as it stands. Members can differ in their site and coverage, and their own records have the known errors."], "members": [{"member": "Hf", "note": "4f7/2 of surface Ir bonded to 9 Ir, and to Cl of the species; its sort is unchecked against measurements", "r²SCAN": -0.4, "RPBE": -0.39, "PBEsol": -0.37}, {"member": "Ti", "note": "4f7/2 of surface Ir bonded to 9 Ir, and to Ti of the species; its sort is unchecked against measurements", "r²SCAN": -0.25, "RPBE": -0.26, "PBEsol": -0.27}], "agreement": {"margin": 0.1, "all methods": {"on_each_member's_sign": {"agree": 2, "disagree": 0}, "on_each_pair's_order": {"agree": 0, "disagree": 0, "too_close_to_tell": 1}}, "RPBE against r²SCAN": {"on_each_member's_sign": {"agree": 2, "disagree": 0}, "on_each_pair's_order": {"agree": 1, "disagree": 0}, "mean_difference": 0.0, "mean_absolute_difference_as_percent_of_the_mean_size": 3.1, "mean_absolute_difference_in_changes_between_members_as_percent_of_their_mean_size": 13.3}, "PBEsol against r²SCAN": {"on_each_member's_sign": {"agree": 2, "disagree": 0}, "on_each_pair's_order": {"agree": 0, "disagree": 0, "too_close_to_tell": 1}, "mean_difference": 0.005, "mean_absolute_difference_as_percent_of_the_mean_size": 7.7, "mean_absolute_difference_in_changes_between_members_as_percent_of_their_mean_size": 33.3}}}]}